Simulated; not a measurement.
{"formula": "Rb3HSe2O8", "space_group": "C2/c", "property": "spin–orbit splittings at the band edges", "method": {"name": "r²SCAN with spin–orbit coupling", "program": "dft", "known_error": "In our tests on 11 semiconductors with no atom heavier than tellurium, r²SCAN's split-off energies were typically 5% under the measured ones (in Carrier and Wei, arXiv:cond-mat/0403409), while its gaps are usually too narrow, and its spin splittings have had only one test against measurement (Sakano et al., arXiv:1205.3005)."}, "notes": ["The bands, and so the gap, were made self-consistent with spin–orbit coupling, with no atom moved.", "The crystal has an inversion, which with time reversal keeps every level twofold, so no band's spins are split.", "The remaining notes are on the crystal's structure and ground state.", "The gap in r²SCAN is typically 20 to 30% too narrow, by our tests."], "structure": {"cell": {"a": 15.453, "b": 6.104, "c": 10.458, "beta": 102.92}, "sites": [["Rb", "4e", 0, 0.2437, 0.25], ["Rb", "8f", 0.1931, 0.269, 0.6521], ["H", "4a", 0, 0, 0], ["Se", "8f", 0.1168, 0.2232, 0.9637], ["O", "8f", 0.0059, 0.1706, 0.9429], ["O", "8f", 0.1275, 0.4519, 0.8883], ["O", "8f", 0.1555, 0.2396, 0.1225], ["O", "8f", 0.1578, 0.0129, 0.9004]], "relaxed_in": "r²SCAN", "starting_structure": "a calculated one from the Materials Project"}, "values": {"r²SCAN_gap_without_the_coupling_eV": 4.71, "r²SCAN_gap_with_the_coupling_eV": 4.71, "valence_top_at": "Γ", "conduction_bottom_at": "Γ", "valence_spin_splitting_meV": 0, "valence_spin_splitting_coefficient_α_eV_Å": 0, "conduction_spin_splitting_meV": 0, "conduction_spin_splitting_coefficient_α_eV_Å": 0}, "ground_state": {"method": "r²SCAN", "program": "dft", "energy_above_hull_meV_per_atom": 0, "magnetic_order": "none"}, "notes_on_the_results": {"notes": ["Without the coupling, neither edge is a threefold level that lies clear of the other bands, so no split-off energy is given."]}, "run_times": {"this_property": ["r²SCAN+SOC single point with band energies (28 atoms, 24 k-points, with a search for the band edges over many further k-points): 29 s on 16 vCPUs (AMD EPYC)."]}}